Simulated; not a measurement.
{"formula": "FePt4", "space_group": "R-3m", "property": "Bader charges", "method": {"name": "r²SCAN, with Bader's analysis of the density", "program": "our DFT code", "known_error": "In our tests on over 100 crystals, our DFT code's and VASP's mean charges of an element differed by 0.01 e in the median, and by about 0.3 e at most, in perchlorates, where our DFT code's match a calculation with all the electrons."}, "notes": ["Sites are numbered by element in the order of the structure's list, and are given only where an element's atoms differ by 0.05 e or more.", "A Bader charge is not an oxidation state: in a salt it's usually smaller, and in an alloy it also counts how the atoms share the space.", "Our own script averages the atoms' charges, and gives any maximum of the density on a bond between two like atoms of a non-metal or metalloid to those atoms.", "Electrons between the atoms, as in an electride, count as an atom's unless the density has a maximum there.", "The values leave out spin–orbit coupling.", "The remaining notes are on the crystal's structure and ground state.", "Another structure of this formula, one from Alexandria in space group I4/m, lies 47 meV per atom below the crystal.", "r²SCAN puts the magnetic metals Cr, Fe and Co too low in energy beside many of their compounds, so one that has been made can seem unstable, most of all where that element is among its competing phases.", "r²SCAN can give a metal moments that are too large, or that the real one lacks, and can choose the wrong order."], "structure": {"cell": {"a": 2.754, "c": 33.817}, "sites": [["Fe", "3a", 0, 0, 0], ["Pt", "6c", 0, 0, 0.2014], ["Pt", "6c", 0, 0, 0.3948]], "relaxed_in": "r²SCAN", "starting_structure": "a guess, made by putting other elements into another crystal's structure, and relaxing or resizing it with learned potentials"}, "values": {"mean_charges_e": {"Fe": 0.72, "Pt": -0.18}, "charges_of_unlike_sites_e": {"Pt1": -0.04, "Pt2": -0.32}, "mean_basin_volumes_Å3": {"Fe": 10.4, "Pt": 15.9}}, "ground_state": {"method": "r²SCAN", "program": "our DFT code", "energy_above_hull_meV_per_atom": 112, "magnetic_order": "ferromagnetic"}, "run_times": {"this_property": ["Our DFT code, r²SCAN single point with Bader charges (5 atoms, 1,568 k-points, spin-polarised): 57 s on 4 vCPUs (AMD EPYC)."]}}